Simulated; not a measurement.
{"formula": "NaInSe2", "space_group": "R-3m", "property": "relaxed structure and ground state", "method": {"name": "SCAN", "program": "VASP 6.6.1", "in_general": "The crystal is relaxed with density functional theory in VASP, a plane-wave PAW code, using SCAN, a meta-GGA functional, with spin. DFT starts from a learned potential's guess (PET-MAD or PET-OMat) where that lies near the starting structure, and from the starting structure too where the guess goes far. A few collinear magnetic orders are tried wherever a moment survives, and the relaxation keeps the starting symmetry unless such an order lowers it. All this is at 0 K, for perfectly ordered crystals, without zero-point energy, spin–orbit coupling, a Hubbard U or long-range dispersion forces. VASP gives the energies, forces and stresses, and our own optimiser moves the atoms and the cell, with the stress corrected for the finite cutoff."}, "structure": {"cell": {"a": 3.986, "c": 20.793}, "sites": [["Na", "3a", 0, 0, 0], ["In", "3b", 0, 0, 0.5], ["Se", "6c", 0, 0, 0.2409]], "relaxed_in": "SCAN", "starting_structure": "a measured one from the Crystallography Open Database", "before_relaxation": {"space_group": "R-3m", "cell": {"a": 3.972, "c": 20.89}, "sites": [["Na", "3a", 0, 0, 0], ["In", "3b", 0, 0, 0.5], ["Se", "6c", 0, 0, 0.24]]}}, "values": {"volume_Å3_per_atom": 23.84, "density_g_per_cm3": 5.15, "formation_energy_eV_per_atom": -0.958, "band_gap_eV": 1.44, "least_direct_gap_eV": 1.69, "magnetic_order": "none"}, "measured": ["Measured at an unlisted temperature: a = 3.972 Å and c = 20.890 Å (Hoppe et al., Zeitschrift für anorganische und allgemeine Chemie 309, 49, 1961; COD 1537426). The relaxed volume is 0.2% larger. In the measured cell, the relaxed fractional coordinates put every atom within 0.02 Å of its measured place."], "notes_on_the_results": {"notes": ["Relaxed NaInSe₂: space group R-3m, 4 atoms in the primitive cell, 23.84 Å³ per atom, 5.15 g/cm³", "Neighbours: Na has 6 Se at 3.00 Å [NaSe₆ octahedron, angles 83 to 97°]. In has 6 Se at 2.77 Å [InSe₆ octahedron]. Se has 3 In at 2.77 Å and 3 Na at 3.00 Å. The shortest Na–Na distance is 3.99 Å and In–In 3.99 Å.", "Formation energy: −0.958 eV per atom, from bcc Na (space group Im-3m), tetragonal In (space group I4/mmm) and trigonal Se (space group P3_121).", "Magnetism: no moments survive from a start with parallel spins.", "Band gap (SCAN): 1.44 eV, indirect, from a point near k = (0, 0.13, 1.17) to the zone-boundary point k = (0, 0.5, 1). The least direct gap is 1.69 eV, at the zone-boundary point k = (0, 0.5, 1). Here k is in the reciprocal axes of the conventional cell."]}, "run_times": {"this_calculation": ["VASP, SCAN single point, 2 runs (4 atoms): 68 s (64 k-points, spin-polarised, light settings) and 87 s (242 k-points) on 4 vCPUs (AMD EPYC).", "The learned potential PET-OMat, finite-difference Hessian to precondition DFT's relaxation (4 atoms): 7 s on 4 vCPUs (AMD EPYC).", "VASP, SCAN relaxation (4 atoms, 64 k-points, 3 steps): 2.6 min on 4 vCPUs (AMD EPYC).", "VASP, SCAN single point with band energies (4 atoms, 108 k-points, bands at 148 k-points): 4.8 min on 4 vCPUs (AMD EPYC).", "Together these used 40 vCPU-minutes."]}}